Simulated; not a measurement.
{"formula": "AsP5", "space_group": "Cm", "property": "point defect", "of": {"defect": "Se on P's site", "site": ["P", "2a", 0.2589, 0, 0.1387]}, "method": {"name": "r²SCAN+rVV10 supercell at one k-point, searched from several starting structures in PBEsol, corrected for its size, and set against HSE06's band edges", "program": "VASP 6.6.1, with our DFT code for the band edges and the permittivity, and pydefect 0.10.1 for the correction"}, "caution": "Some of these results are doubtful; see the notes after them.", "values": {"host_band_gap_eV": 0.77, "stable_charges": [1, 0, -1], "transition_levels": [{"charges": "+1/0", "above_valence_band_eV": 0.19, "below_conduction_band_eV": 0.58}, {"charges": "0/-1", "above_valence_band_eV": 0.5, "below_conduction_band_eV": 0.27}], "formation_energy_with_fermi_level_at_valence_band_top_eV": {"+1": 0.81, "0": 1.01, "-1": 1.51}, "formation_energy_with_fermi_level_in_mid_gap_eV": 1.01, "growth_for_these_energies": {"favours_the_defect": "most", "chemical_potentials_from_elements_at_0_K_eV": {"Se": -0.23, "P": 0.0}, "in_equilibrium_with": ["the phases into which the crystal would decompose, in its place", "elemental As", "elemental P", "solid As₂Se₃ from the Materials Project"]}, "unpaired_electrons": {"+1": 0, "0": 1, "-1": 0}, "capture_of_a_carrier": {"charge_before": -1, "captures": "hole", "zero_phonon_line_eV": 0.5, "relaxation_energy_eV": 0.27, "mean_phonon_energy_meV": 19, "huang_rhys_factor": 14.3, "classical_barrier_to_nonradiative_capture_eV": 0.05, "emission_peak_if_radiative_eV": null, "emission_width_at_300_K_eV": null}}, "structure": {"cell": {"a": 10.765, "b": 3.351, "c": 8.118, "beta": 121.87}, "sites": [["As", "2a", 0, 0, 0], ["P", "2a", 0.0369, 0, 0.4886], ["P", "2a", 0.2589, 0, 0.1387], ["P", "2a", 0.4263, 0, 0.7675], ["P", "2a", 0.6025, 0, 0.701], ["P", "2a", 0.7919, 0, 0.3449]], "relaxed_in": "r²SCAN+rVV10", "starting_structure": "a calculated one from the Alexandria database"}, "ground_state": {"method": "r²SCAN+rVV10", "program": "our DFT code", "energy_above_hull_meV_per_atom": 30, "magnetic_order": "none"}, "notes_on_the_results": {"notes": ["Charges from +1 to −1 were calculated, in a supercell of 48 atoms whose images lie 10.5 Å apart. There, at one mean-value k-point, away from Γ, VASP relaxed eleven defect structures with PBEsol, and then, with r²SCAN+rVV10, the best at each charge that the defect held. A relaxation stops, often at its first step in the second functional, once it is predicted to gain under 4 meV more in the first or 8 meV in the second, and that gain is counted. One that runs out of steps may have up to 50 meV left. The size correction (after Kumagai and Oba) uses a static permittivity of 8.3 to 12.9 by axis, from our DFT code's perturbation theory with r²SCAN. That functional gives this crystal a direct gap of only 0.41 eV, so the permittivity is a rough one, from a coarse k-mesh that avoids the points of high symmetry. Of three sites it is on the one that is lowest at a charge of +1, by 0.23 and 0.31 eV in PBEsol. Its other charges were started only there, and on another site its levels may differ. Of the five sites that P has, only three were calculated.", "Aligned by the mean electrostatic potential, HSE06's valence-band top lies 0.20 eV below r²SCAN+rVV10's, and its conduction-band bottom 0.16 eV above r²SCAN+rVV10's, whose gap is 0.42 eV with the supercell's settings. Unless it is said below, a deep level stays put while those edges move, so its depth changes by that edge's shift.", "At a charge of +1, it has 2 P at 2.35 to 2.38 Å and 1 As at 2.63 Å, where P had 2 P at 2.26 Å and 1 As at 2.39 Å. At a charge of 0, with one unpaired electron and 49% of the atoms' spin on one As, it has 2 P at 2.33 Å, where P had 2 P at 2.26 Å and 1 As at 2.39 Å (of which 1 As is now 3.04 Å away), and lies 0.3 Å off the site. At a charge of −1, it has 1 P at 2.30 Å and 1 As at 2.46 Å, where P had 2 P at 2.26 Å and 1 As at 2.39 Å (of which 1 P is now 3.23 Å away), and lies 0.4 Å off the site.", "These energies put the crystal 30 meV per atom above its competing phases of other formulas, so it is taken as level with them, which narrows the chemical potentials' range or fixes them.", "At a charge of −1 the defect can capture a hole from the valence-band top, which frees 0.50 eV. The atoms then move, by 7.1 amu^½ Å in mass-weighted distance, and give 0.27 eV to phonons, so the emission peaks at 0.23 eV. By the forces that set off that motion, the phonons' mean energy is 19 meV, and so the Huang–Rhys factor is 14. That makes the band 0.17 eV wide at half its height in the cold, and 0.29 eV at 300 K. The two states' parabolas cross 0.05 eV up, which is the classical barrier to capture without light. Any error in HSE06's gap passes into these energies. Stiff modes rule the phonons' mean energy, so the Huang–Rhys factor is a lower bound. By these energies so much of what the capture frees goes to phonons that it would hardly give light, so its peak and width are only for information. In our tests in GaN, this method's emission peaks were 0.15 to 0.9 eV too low.", "The level (+1/0) lies inside r²SCAN's own valence band, and would leave the gap if it moved with that edge to HSE06's. Only the nearest neighbours are listed, so longer bonds may be left out.", "The remaining notes are on the crystal's structure and ground state.", "In r²SCAN+rVV10, a gap as narrow as this crystal's is often half the real one, or less."], "on_the_method": {"known_error": "Twenty donors' levels were 0.15 eV from measured ones on average, but the seven deeper than 0.1 eV were 0.4 off and the worst 1.4; formation energies were 0.5 eV off for Schottky and Frenkel pairs, nearly all in halides, and a like calculation of neutral oxygen vacancies was 0.8 eV off."}}, "run_times": {"this_property": ["Our DFT code, r²SCAN single point, 2 runs (6 atoms): 6 s (81 k-points) and 12 s (300 k-points) on 4 vCPUs (AMD EPYC).", "Our DFT code, r²SCAN single point with band energies (6 atoms, 200 k-points, bands at 285 k-points): 12 s on 16 vCPUs (AMD EPYC).", "Our DFT code, r²SCAN single point with band energies (6 atoms, 200 k-points, bands at 16 k-points): 11 s on 4 vCPUs (AMD EPYC).", "Our DFT code, HSE06 single point with band energies (6 atoms, 135 k-points, bands at 5 k-points): 1.9 min on 16 vCPUs (Intel Xeon).", "Our DFT code, r²SCAN single point with band energies (6 atoms, 144 k-points, bands at 4 k-points): 5 s on 4 vCPUs (AMD EPYC).", "Our DFT code, r²SCAN DFPT permittivity and Born charges with their ground state (6 atoms, 81 k-points): 38 s on 16 vCPUs (AMD EPYC).", "Our DFT code, r²SCAN DFPT Γ-point phonons with their ground state (6 atoms, 81 k-points): 2.4 min on 16 vCPUs (AMD EPYC).", "pydefect, finite-size charge corrections, 11 runs: 2 to 3 s each on 4 vCPUs (AMD EPYC), summing to 31 s.", "Its runs, timed or not, include those on the perfect crystal, and any on an element, but not those behind its hull of competing phases."]}}